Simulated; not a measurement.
{"formula": "AuTe2Cl", "space_group": "Cmcm", "property": "electric field gradients and quadrupole couplings", "method": {"name": "r²SCAN+rVV10", "program": "dft", "known_error": "These runs use's own PAW data, which differ from the ground state's."}, "notes": ["The gradients are for atoms at rest. Vzz is the tensor's principal value of largest size. A coupling is the size of eQVzz/h, for the isotope's tabulated quadrupole moment Q (Stone, IAEA, INDC(NDS)-0833, 2021).", "Spin–orbit coupling is left out, which can move the gradients at and beside Au and Te. In our tests it moved some heavy elements' by next to nothing, and Bi's in Bi₂Se₃ by over half."], "caution": "Some of these results are doubtful; see the notes after them.", "values": {"sites": {"Au": {"Vzz_1e21_V_per_m2": 20.8, "asymmetry": 0.38, "Vzz_axis": "along b (towards a neighbouring Cl)", "isotope": "197Au", "quadrupole_coupling_size_MHz": 275, "highest_NQR_line_MHz": 141}, "Te": {"Vzz_1e21_V_per_m2": 35.1, "asymmetry": 0.09}, "Cl": {"Vzz_1e21_V_per_m2": -5.09, "asymmetry": 0.41, "isotope": "35Cl", "quadrupole_coupling_size_MHz": 10.1, "highest_NQR_line_MHz": 5.17}}}, "structure": {"cell": {"a": 4.046, "b": 11.982, "c": 8.803}, "sites": [["Au", "4c", 0, 0.088, 0.25], ["Te", "8f", 0, 0.3898, 0.551], ["Cl", "4c", 0, 0.8373, 0.25]], "relaxed_in": "r²SCAN+rVV10", "starting_structure": "a measured one from the Crystallography Open Database"}, "ground_state": {"method": "r²SCAN+rVV10", "program": "dft", "energy_above_hull_meV_per_atom": 0, "magnetic_order": "none"}, "notes_on_the_results": {"notes": ["By Löwdin's projections in the DFT code, Au's d orbitals hold 9.59 electrons, and dxy + dx²−y² − (dxz + dyz)/2 − dz² is −0.29, with z along the axis of Vzz. These counts move charge from anions to cations, so they compare only between sites with like neighbours, and to about 0.03 electron. A positive imbalance makes Vzz more positive, but uneven p orbitals, which aren't counted, often outweigh it.", "The gradient at Au is less sure than the known error says. Those of linear gold(I) were 11 to 38% too small, and those of square-planar gold(III) up to 1.9 mm/s off, most of all where the measured one is near zero.", "At Te and Cl, a coarser mesh of k-points may change the gradient by up to a quarter, or by 0.04 × 10²¹ V/m² where it is small.", "The remaining notes are on the crystal's structure and ground state.", "Learned potentials relaxed some other structures of this formula and put them higher, and DFT didn't calculate them, so one may still be lower."]}, "run_times": {"this_property": ["r²SCAN+rVV10 single point with electric field gradients (8 atoms, 1,920 k-points): 1.9 min on 4 vCPUs (Intel Xeon).", "r²SCAN+rVV10 single point with electric field gradients on a coarser k-mesh as a check (8 atoms, 864 k-points): 88 s on 4 vCPUs (Intel Xeon).", "r²SCAN+rVV10 single point (8 atoms, 432 k-points): 12 s on 16 vCPUs (AMD EPYC).", "Together these used 16 vCPU-minutes."]}}